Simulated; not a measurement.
{"formula": "CuTi(PO4)2", "space_group": "P2_1/m", "property": "magnetic ground state among collinear orders", "method": {"name": "r²SCAN", "program": "dft", "known_error": "On insulators without a U in our tests, it told rightly whether a magnet has a net moment or is an antiferromagnet in 124 of 135, missed measured ordered moments by 0.4 μB on average, and gave an order to 9 of 22 that really have none. Its competing phases and elements may have used one too. Put on one zero, their energies agreed within 0.13 meV per atom in nine of ten, but about one magnetic run in fifty ended in another state."}, "notes": ["The moments are spins alone, and a site's is that within a sphere whose radius is about 0.4 of its atom's shortest bond.", "A label such as O2 counts that element's sites, in the structure's order."], "caution": "Some of these results are doubtful; see the notes after them.", "structure": {"cell": {"a": 4.882, "b": 5.909, "c": 9.766, "beta": 91.17}, "sites": [["Cu", "2e", 0.0968, 0.25, 0.2125], ["Ti", "2e", 0.4546, 0.25, 0.7222], ["P", "2e", 0.5801, 0.25, 0.4013], ["P", "2e", 0.8915, 0.25, 0.9039], ["O", "2e", 0.191, 0.25, 0.8632], ["O", "2e", 0.271, 0.25, 0.3839], ["O", "2e", 0.6496, 0.25, 0.5563], ["O", "2e", 0.8624, 0.25, 0.0564], ["O", "4f", 0.2706, 0.5541, 0.1687], ["O", "4f", 0.2881, 0.5393, 0.6661]], "relaxed_in": "r²SCAN", "starting_structure": "a calculated one from the Materials Project"}, "values": {"magnetic_order": "antiferromagnetic", "kind_of_order_is_decided_in_this_method": true, "net_moment_μB_per_formula_unit": 0.0, "site_moments_μB": {"Cu": [0.7, -0.7], "O2": [0.06, -0.06], "O4": [0.04, -0.04], "O5": [0.03, -0.03]}, "list_of_orders": [{"order": "the ground state's order (spins opposed in all of the Cu–Cu pairs at 4.88 Å, half at 5.17 Å and half at 6.43 Å)", "energy_meV_per_magnetic_atom": -7.7}, {"order": "spins opposed in none of the Cu–Cu pairs at 4.88 Å, half at 5.17 Å and half at 6.43 Å", "energy_meV_per_magnetic_atom": -7.6}, {"order": "spins opposed in none of the Cu–Cu pairs at 4.88 Å, all at 5.17 Å and none at 6.43 Å", "energy_meV_per_magnetic_atom": -4.6}, {"order": "spins opposed in all of the Cu–Cu pairs at 4.88 Å, all at 5.17 Å and all at 6.43 Å", "energy_meV_per_magnetic_atom": -4.6}, {"order": "parallel spins", "energy_meV_per_magnetic_atom": 0}]}, "ground_state": {"method": "r²SCAN", "program": "dft", "energy_above_hull_meV_per_atom": 25}, "notes_on_the_results": {"notes": ["By their coarse meshes of k-points, the list's energies can be several meV off.", "Learned potentials relaxed some other structures of this formula and put them higher, and DFT didn't calculate them, so one may still be lower.", "Spins are opposed in all of the Cu–Cu pairs at 4.88 Å and in half at 5.17 Å. The spins form (112) layers 1.4 to 1.6 Å apart, two up and two down.", "This is the lowest state found from 11 collinear starts. The list's distances and energies, per Cu, are from rougher runs with fewer k-points, on the structure relaxed from parallel spins. With the full k-points, and relaxed only where that promised a gain, this state lies 7.7 meV per Cu below parallel spins. Relaxing this order promised next to no gain, so its structure is the one to which the parallel start relaxed. The list leaves out further states, from −4.5 up.", "Without a U, the gap in r²SCAN of a compound with moments on an open d shell can be several times too narrow."]}}